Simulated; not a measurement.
{"formula": "Ca2Rh3Sn5", "space_group": "Cmc2_1", "property": "plasma frequency and Fermi velocity", "method": {"name": "r²SCAN", "program": "The DFT code and BoltzTraP2 26.3.1", "known_error": "In our tests on 28 metals, its plasma frequencies missed the measured ones by 13% in the median and were mostly too high, most of all in the magnets Fe and FeSn, at 1.7 and 2.6 times the measured."}, "notes": ["BoltzTraP2 interpolated the bands from 651 irreducible k-points. The sums over the Fermi surface are at 300 K, without spin–orbit coupling. The plasma frequency is Drude's, unscreened. All electrons are taken to have one mean free path λ, which isn't calculated. Correlations that make electrons heavier are left out."], "values": {"plasma_frequency_eV": 3.66, "rms_fermi_velocity_1e5_m_per_s": 4.48, "resistivity_times_mean_free_path_1e-16_ohm_m2": 17.4, "lowest_plasma_frequency_eV": 2.42, "highest_plasma_frequency_eV": 4.99, "resistivity_times_mean_free_path_along_best_axis_1e-16_ohm_m2": 9.7, "resistivity_times_mean_free_path_along_worst_axis_1e-16_ohm_m2": 43.3}, "structure": {"cell": {"a": 4.468, "b": 26.457, "c": 7.191}, "sites": [["Ca", "4a", 0, 0.0225, 0], ["Ca", "4a", 0, 0.3266, 0.0316], ["Rh", "4a", 0, 0.1059, 0.7474], ["Rh", "4a", 0, 0.2764, 0.5399], ["Rh", "4a", 0, 0.4486, 0.785], ["Sn", "4a", 0, 0.0972, 0.3728], ["Sn", "4a", 0, 0.2052, 0.8267], ["Sn", "4a", 0, 0.2099, 0.2485], ["Sn", "4a", 0, 0.3784, 0.4985], ["Sn", "4a", 0, 0.4517, 0.1682]], "relaxed_in": "r²SCAN", "starting_structure": "a calculated one from the Alexandria database"}, "ground_state": {"method": "r²SCAN", "program": "dft", "energy_above_hull_meV_per_atom": 45, "magnetic_order": "none"}, "notes_on_the_results": {"notes": ["The plasma frequency is 4.99 eV along a, 3.07 along c and 2.42 along b, with a root mean square of 3.66. On their own k-mesh, these sums have 0.54 states per eV and atom at the Fermi level.", "The resistivity times λ is 9.70 × 10⁻¹⁶ Ω m² along a, 21.7 along c and 43.3 along b, with a harmonic mean of 17.4."]}, "run_times": {"this_property": ["r²SCAN single point with band energies, 7 runs (20 atoms, 120 k-points): from 40 s (bands at 62 k-points) to 3.1 min (bands at 320 k-points) on 16 vCPUs (AMD EPYC), summing to 14 min.", "BoltzTraP2, band interpolation and Boltzmann transport, 4 runs (20 atoms, 12 bands): from 4 s (62 irreducible k-points) to 6 s (651 irreducible k-points) on 4 vCPUs (Intel Xeon), summing to 18 s.", "Together these used 3.8 vCPU-hours."]}}